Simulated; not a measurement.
{"formula": "Bi2OS2", "space_group": "Ibam", "property": "orbital make-up of the electronic states", "method": {"name": "r²SCAN+rVV10, with Löwdin's projections of the states", "program": "our DFT code", "known_error": "In our tests on 61 crystals, our DFT code and VASP agreed within 0.05 eV on a centre and 1 point on a share nine times in ten, but another choice of orbitals often changes a share by 10 to 60% of itself, and typically moves a centre by 0.1 eV, or by 0.3 for an early metal's d and 0.7 for a metal's p."}, "notes": ["Our DFT code projects the states on free atoms' orbitals, made orthogonal by Löwdin's method, and our own script averages over energy, so counts and shares are approximate.", "A shell's centre is the mean energy of the middle 80% of its filled states, over all its element's atoms, and its marks are the means around their 10% and 90% points. Its count includes its share of the bonds, so a formally empty shell has one too.", "What a shell has below the lowest energy that is counted, as in the 2s bands of N, O and F, is left out, so its count can be short.", "Energies are from the valence-band top, and states are counted down to −12 eV, or −17 for Bi 6s. A shell may have gaps between its marks, so its centre is a mean and needn't be a level. Weight in a distant band can pull a mark far out, and the centre too.", "The shares of the highest filled and the lowest empty state are means over any states that are degenerate with them. Those within 0.3 eV can differ, since a flatter band nearby can outweigh that state.", "The rest of the states lies in shells that aren't named, such as most elements' outer s, or in no orbital, as between the atoms.", "These states are calculated without spin–orbit coupling, which would split Bi 6p.", "The remaining notes are on the crystal's structure and ground state.", "Without spin–orbit coupling, the gap in r²SCAN+rVV10 of a compound of Pb, Bi or Po can be far wider than the real one, as it is in PbTe and Bi₂Te₃.", "With spin–orbit coupling a gap in r²SCAN+rVV10 is usually too narrow, so it needn't be nearer the real one than the gap without."], "caution": "The crystal's structure or ground state is in some doubt; see the notes after the results.", "values": {"filled_shells": {"Bi 6s": {"electrons_per_atom": 1.9, "centre_eV": -9.43, "lower_mark_eV": -12.5, "upper_mark_eV": -2.3}, "Bi 6p": {"electrons_per_atom": 1.7, "centre_eV": -3.49, "lower_mark_eV": -5.6, "upper_mark_eV": -1.4}, "O 2p": {"electrons_per_atom": 4.9, "centre_eV": -3.25, "lower_mark_eV": -6.1, "upper_mark_eV": -0.9}, "S 3p": {"electrons_per_atom": 4.7, "centre_eV": -1.86, "lower_mark_eV": -4.6, "upper_mark_eV": -0.5}}, "shares_within_0.3_eV_of_the_valence_band_top_percent": {"S 3p": 75, "Bi 6s": 11, "O 2p": 9, "Bi 6p": 3, "the rest": 2}, "shares_within_0.3_eV_of_the_conduction_band_bottom_percent": {"Bi 6p": 69, "S 3p": 16, "Bi 6s": 2, "O 2p": 2, "the rest": 11}, "shares_of_the_highest_filled_state_percent": {"S 3p": 63, "O 2p": 19, "Bi 6s": 16, "Bi 6p": 1, "the rest": 1}, "shares_of_the_lowest_empty_state_percent": {"Bi 6p": 67, "S 3p": 17, "Bi 6s": 3, "O 2p": 1, "the rest": 12}}, "structure": {"cell": {"a": 6.828, "b": 11.128, "c": 5.698}, "sites": [["Bi", "8j", 0.2225, 0.0954, 0], ["O", "4a", 0, 0, 0.25], ["S", "8j", 0.1516, 0.3691, 0]], "relaxed_in": "r²SCAN+rVV10", "starting_structure": "a calculated one from the Alexandria database"}, "ground_state": {"method": "r²SCAN+rVV10", "program": "our DFT code", "energy_above_hull_meV_per_atom": 78, "magnetic_order": "none"}, "notes_on_the_results": {"notes": ["The remaining notes are on the crystal's structure and ground state.", "The crystal lies 78 meV per atom above another structure of this formula, one from the Materials Project in space group P4/nmm."]}, "run_times": {"this_property": ["Our DFT code, r²SCAN+rVV10 single point with density of states (10 atoms, 5×5×5 k-mesh, 11×11×11 k-mesh for the density of states): 21 s on 16 vCPUs (AMD EPYC)."]}}